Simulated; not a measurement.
{"formula": "CaMn(PO4)2", "space_group": "C2/m", "property": "magnetocrystalline anisotropy and orbital moments", "method": {"name": "r²SCAN with spin–orbit coupling, in the projected form, by second variation", "program": "dft", "known_error": "On insulators with first-row d³ or high-spin d⁵ ions in our tests, it missed the measured anisotropy by up to 0.35 meV per magnetic atom. On eight of those in the DFT code, second variation missed by up to 0.13 meV, which was half of that crystal's measured value, and gave the wrong sign for one with a tiny anisotropy. r²SCAN has no unique form for spins that can tilt. On 60 random magnets with small cells, in the DFT code but with older PAW data and coarser k-meshes, the spin–orbit part in its multicollinear form, which we trust less, differed from the projected form's by a median of 21%, and had the other sign for 6. In the projected form, second variation came within 10% of self-consistent runs for 56 of the 58 of those that had both."}, "notes": ["In the calculated order, spins are opposed in half of the Mn–Mn pairs at 4.66 Å and in all at 5.14 Å. The real crystal's pattern can be another.", "The anisotropy is for 0 K, and includes the dipolar energy. We haven't tested the orbital moments against measurements.", "An element's sites are numbered as they come in the structure.", "The remaining notes are on the crystal's structure and ground state.", "In our tests on oxides, the gap in r²SCAN with a U missed measured ones by 0.5 eV on average, and was about as often too wide as too narrow.", "r²SCAN+U can choose the wrong magnetic order, or give one to a crystal that really has none."], "caution": "Some of these results are doubtful; see the notes after them.", "values": {"anisotropy_constant_MJ_per_m3": 0.055, "anisotropy_energy_meV_per_magnetic_atom": 0.047, "easy_axis": "[−0.35 0.09 1]", "hard_axis": "[0.28 1 0.09]", "direction_is_clear_of_the_known_error": false, "orbital_moments_μB": {"spins along [−0.35 0.09 1]": {"Mn": -0.015}, "spins along [1 −0.70 0.52]": {"Mn": -0.016}}}, "structure": {"cell": {"a": 7.771, "b": 5.142, "c": 6.946, "beta": 92.45}, "sites": [["Ca", "2a", 0, 0, 0], ["Mn", "2c", 0, 0, 0.5], ["P", "4i", 0.3637, 0, 0.7163], ["O", "4i", 0.2356, 0, 0.5435], ["O", "4i", 0.2932, 0, 0.9141], ["O", "8j", 0.0201, 0.2528, 0.3003]], "relaxed_in": "r²SCAN+U (U = 1.7 eV on Mn)", "starting_structure": "a calculated one from the Open Quantum Materials Database"}, "ground_state": {"method": "r²SCAN+U", "program": "dft", "energy_above_hull_meV_per_atom": 0, "magnetic_order": "antiferromagnetic"}, "notes_on_the_results": {"notes": ["Spin–orbit coupling is added to the collinear state by second variation. In r²SCAN the spin moments within atomic spheres are Mn ±2.45, O1 ±0.04 μB. This calculation leaves out the U, so its moments and gap differ from the ground state's. Without spin–orbit coupling, and on a rough k-mesh, the gap is about 2.2 eV.", "The easiest direction comes out as [−0.35 0.09 1]. Spins along [1 −0.70 0.52] cost 0.047 meV per magnetic atom more, and along [0.28 1 0.09], the hardest, 0.074. The barrier between the first two is K = 0.055 MJ/m³. K is less than semilocal functionals usually miss by in an insulator, so which direction is easier isn't settled. The order has less symmetry than the crystal, and this is for the domain whose spins are reversed by the shortest step along [110] and kept by that along [1 −1 0].", "In meV per magnetic atom, the energy along [1 −0.70 0.52] less that along [−0.35 0.09 1] is made of +0.057 from spin–orbit coupling in second variation and −0.009 from the dipolar fields between the atoms (without a sample's shape). Half the change in each element's spin–orbit energy is Ca +0.000, Mn +0.048, P +0.001, O +0.008. That splits what two elements cause together equally between them, and would add up to the first part if second order were exact.", "Orbital moments are means over a site's atoms, projected on orthogonalised (Löwdin) atomic orbitals, in second variation, and positive where parallel to the atom's spin.", "The dipolar part is summed over the spin density of the run without spin–orbit coupling. It leaves out each atom's field on itself, taking an atom to be all the points that lie nearest to it. With touching spheres as the atoms, it would be −0.007 meV per magnetic atom, in place of −0.009.", "In its projected form, r²SCAN sees the spin density only along the direction that is being tested, so a tilt of the spins away from that direction has no exchange field.", "The finest k-mesh has 360 points, with a smearing of 0.05 eV. The directions are compared by their free energies at that smearing. The PAW data and the cutoff, of 594 eV, are the defaults of the DFT code."]}, "run_times": {"this_property": ["r²SCAN single point (24 atoms, 45 k-points, spin-polarised): 28 s on 4 vCPUs (Intel Xeon).", "NumPy and SciPy, dipolar sum over the spin density: 14 s on 4 vCPUs (Intel Xeon).", "r²SCAN single point with force-theorem magnetic anisotropy, continued from the converged state (24 atoms, 45 k-points, 360-point k-mesh for the non-self-consistent bands, spin-polarised): 6.8 min on 4 vCPUs (Intel Xeon).", "Together these used 30 vCPU-minutes."]}}